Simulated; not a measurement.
{"formula": "Ca2AgZn4Si3", "space_group": "P-4m2", "property": "plasma frequency and Fermi velocity", "method": {"name": "r²SCAN", "program": "The DFT code and BoltzTraP2 26.3.1", "known_error": "In our tests on 28 metals, its plasma frequencies missed the measured ones by 13% in the median and were mostly too high, most of all in the magnets Fe and FeSn, at 1.7 and 2.6 times the measured."}, "notes": ["BoltzTraP2 interpolated the bands from 276 irreducible k-points. The sums over the Fermi surface are at 300 K, without spin–orbit coupling. The plasma frequency is Drude's, unscreened. All electrons are taken to have one mean free path λ, which isn't calculated. Correlations that make electrons heavier are left out."], "values": {"plasma_frequency_eV": 4.32, "rms_fermi_velocity_1e5_m_per_s": 7.53, "resistivity_times_mean_free_path_1e-16_ohm_m2": 21.4, "lowest_plasma_frequency_eV": 2.61, "highest_plasma_frequency_eV": 4.96, "resistivity_times_mean_free_path_along_best_axis_1e-16_ohm_m2": 16.5, "resistivity_times_mean_free_path_along_worst_axis_1e-16_ohm_m2": 51.1}, "structure": {"cell": {"a": 4.116, "c": 10.732}, "sites": [["Ca", "2g", 0, 0.5, 0.256], ["Ag", "1a", 0, 0, 0], ["Zn", "1c", 0.5, 0.5, 0.5], ["Zn", "1d", 0, 0, 0.5], ["Zn", "2g", 0, 0.5, 0.8579], ["Si", "1b", 0.5, 0.5, 0], ["Si", "2g", 0, 0.5, 0.6355]], "relaxed_in": "r²SCAN", "starting_structure": "a calculated one from the Alexandria database"}, "ground_state": {"method": "r²SCAN", "program": "dft", "energy_above_hull_meV_per_atom": 38, "magnetic_order": "none"}, "notes_on_the_results": {"notes": ["The plasma frequency is 4.96 eV in the ab plane and 2.61 along c, with a root mean square of 4.32. On their own k-mesh, these sums have 0.23 states per eV and atom at the Fermi level.", "The resistivity times λ is 16.5 × 10⁻¹⁶ Ω m² in the ab plane and 51.1 along c, with a harmonic mean of 21.4."]}, "run_times": {"this_property": ["r²SCAN single point with band energies (10 atoms, 256 k-points, bands at 50 k-points): 21 s on 4 vCPUs (AMD EPYC).", "r²SCAN single point with band energies, 4 runs (10 atoms, 256 k-points): from 12 s (bands at 276 k-points) to 23 s (bands at 320 k-points) on 16 vCPUs (AMD EPYC), summing to 66 s.", "BoltzTraP2, band interpolation and Boltzmann transport, 3 runs (10 atoms, 4 bands): from 6 s (50 irreducible k-points) to 10 s (276 irreducible k-points) on 4 vCPUs (AMD EPYC), summing to 23 s.", "Together these used 21 vCPU-minutes."]}}